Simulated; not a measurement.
{"formula": "VMn3Ir12", "space_group": "P4/mmm", "property": "plasma frequency and Fermi velocity", "method": {"name": "r²SCAN", "program": "The DFT code and BoltzTraP2 26.3.1", "known_error": "In our tests on 28 metals, its plasma frequencies missed the measured ones by 13% in the median and were mostly too high, most of all in the magnets Fe and FeSn, at 1.7 and 2.6 times the measured."}, "notes": ["BoltzTraP2 interpolated the bands from 1539 irreducible k-points. The sums over the Fermi surface are at 300 K, without spin–orbit coupling. The plasma frequency is Drude's, unscreened. All electrons are taken to have one mean free path λ, which isn't calculated. Correlations that make electrons heavier are left out.", "These are the figures of the magnetic order that is given, and can change much with that order.", "The remaining notes are on the crystal's structure and ground state.", "r²SCAN can give a metal moments that are too large, or that the real one lacks, and can choose the wrong order."], "caution": "The crystal's structure or ground state is in some doubt; see the notes after the results.", "values": {"plasma_frequency_eV": 4.84, "rms_fermi_velocity_1e5_m_per_s": 3.89, "resistivity_times_mean_free_path_1e-16_ohm_m2": 9.06, "lowest_plasma_frequency_eV": 3.79, "highest_plasma_frequency_eV": 5.28, "resistivity_times_mean_free_path_along_best_axis_1e-16_ohm_m2": 7.75, "resistivity_times_mean_free_path_along_worst_axis_1e-16_ohm_m2": 13.7, "spin_polarisation_of_current_percent": 8}, "structure": {"cell": {"a": 3.813, "c": 15.312}, "sites": [["V", "1a", 0, 0, 0], ["Mn", "1b", 0, 0, 0.5], ["Mn", "2g", 0, 0, 0.25], ["Ir", "1c", 0.5, 0.5, 0], ["Ir", "1d", 0.5, 0.5, 0.5], ["Ir", "2h", 0.5, 0.5, 0.2492], ["Ir", "4i", 0, 0.5, 0.1221], ["Ir", "4i", 0, 0.5, 0.3748]], "relaxed_in": "r²SCAN", "starting_structure": "a calculated one from the Alexandria database"}, "ground_state": {"method": "r²SCAN", "program": "dft", "energy_above_hull_meV_per_atom": 17, "magnetic_order": "ferrimagnetic", "kind_of_order_is_decided_in_this_method": false}, "notes_on_the_results": {"notes": ["The plasma frequency is 5.28 eV in the ab plane and 3.79 along c, with a root mean square of 4.84.", "The resistivity times λ is 7.75 × 10⁻¹⁶ Ω m² in the ab plane and 13.7 along c, with a harmonic mean of 9.06.", "The mean plasma frequency is 3.56 eV for the majority spin and 3.28 eV for the minority spin, which add in squares. In these sums the two spins have 0.48 and 0.34 states per eV and atom, with root-mean-square velocities of 3.74 and 4.08 × 10⁵ m/s. With one relaxation time, the current's spin polarisation is 8%, in favour of the majority spin.", "The remaining notes are on the crystal's structure and ground state.", "The magnetic order is undecided, since the lowest states are too close to rank with confidence."]}, "run_times": {"this_property": ["r²SCAN single point with band energies, 14 runs (16 atoms, 1,296 k-points, spin-polarised): from 49 s (bands at 308 k-points) to 2.4 min (bands at 320 k-points) on 16 vCPUs, summing to 21 min.", "BoltzTraP2, band interpolation and Boltzmann transport, 5 runs (16 atoms): from 7 s (37 bands, 45 irreducible k-points) to 31 s (38 bands, 1,539 irreducible k-points) on 4 vCPUs (AMD EPYC), summing to 62 s.", "Together these used 5.6 vCPU-hours."]}}